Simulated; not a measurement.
{"formula": "TiSnF6", "space_group": "C2/m", "property": "spin–orbit splittings at the band edges", "method": {"name": "r²SCAN with spin–orbit coupling", "program": "dft", "known_error": "In our tests on 11 semiconductors with no atom heavier than tellurium, r²SCAN's split-off energies were typically 5% under the measured ones (in Carrier and Wei, arXiv:cond-mat/0403409), while its gaps are usually too narrow, and its spin splittings have had only one test against measurement (Sakano et al., arXiv:1205.3005)."}, "notes": ["The bands, and so the gap, were made self-consistent with spin–orbit coupling, with no atom moved.", "The crystal has an inversion, which with time reversal keeps every level twofold, so no band's spins are split.", "Coordinates of k are in the reciprocal axes of the conventional cell.", "The remaining notes are on the crystal's structure and ground state.", "The gap of a halide in r²SCAN is typically 25 to 35% too narrow, by our tests."], "caution": "Some of these results are doubtful; see the notes after them.", "values": {"r²SCAN_gap_without_the_coupling_eV": 2.7, "r²SCAN_gap_with_the_coupling_eV": 2.69, "valence_top_at": "zone-boundary point k = (0.5, 0.5, 0)", "conduction_bottom_at": "zone-boundary point k = (1, 0, −0.5)", "valence_spin_splitting_meV": 0, "valence_spin_splitting_coefficient_α_eV_Å": 0, "conduction_spin_splitting_meV": 0, "conduction_spin_splitting_coefficient_α_eV_Å": 0}, "structure": {"cell": {"a": 9.772, "b": 6.036, "c": 5.734, "beta": 124.14}, "sites": [["Ti", "2a", 0, 0, 0], ["Sn", "2d", 0, 0.5, 0.5], ["F", "4i", 0.2185, 0, 0.0991], ["F", "8j", 0.056, 0.2195, 0.2712]], "relaxed_in": "r²SCAN", "starting_structure": "a calculated one from the Alexandria database"}, "ground_state": {"method": "r²SCAN", "program": "dft", "energy_above_hull_meV_per_atom": 45, "magnetic_order": "none"}, "notes_on_the_results": {"notes": ["Without the coupling, the conduction edge at the zone-boundary point k = (1, 0, −0.5) has three levels within 198 meV. With it, the second pair of levels there lies 139 meV higher than the first, and the third 208 meV higher. The closest fit to one threefold level has a split-off energy of 53 meV. That doesn't count as a value, since unrelated levels can fit an energy so far under their spread by chance.", "Without the coupling, the valence edge isn't a threefold level that lies clear of the other bands, so it gets no split-off energy.", "The remaining notes are on the crystal's structure and ground state.", "The crystal's relaxation moved far from the starting structure.", "The crystal lies 45 meV per atom above another structure of this formula, one from our own calculations in space group P-1."]}, "run_times": {"this_property": ["r²SCAN+SOC single point with band energies (8 atoms, 4×4×4 k-mesh, with a search for the band edges over many further k-points): 5 s on 16 vCPUs (AMD EPYC)."]}}